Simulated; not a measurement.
{"formula": "BaO", "space_group": "P6_3/mmc", "property": "large polarons", "method": {"name": "r²SCAN, by Fröhlich's model and Feynman's solution of it, from the band masses, the Born charges and the vibrations at Γ", "program": "dft", "known_error": "In our tests on six simple semiconductors and halides, the electrons' coupling lay within 20% of the value that follows from measurements in five (listed by Devreese, arXiv:cond-mat/0004497) and was half of it in CuCl (whose measured phonon we took from memory), and holes, edges of d or f bands and compounds of Pb, Bi or Po weren't tested."}, "notes": ["Masses are in electron masses, at the polar phonons' energy from each band edge, and α is the Fröhlich coupling. The model leaves out short-range forces, which can trap a carrier whatever its α.", "The remaining notes are on the crystal's structure and ground state.", "A real form can lie above another if it is made at high pressure or temperature. DFT can also misrank two forms, as r²SCAN puts rutile above anatase, and hcp Co above bcc.", "The gap in r²SCAN is typically 20 to 30% too narrow, by our tests."], "values": {"electron_frohlich_coupling": 2.44, "electron_polaron_binding_meV": 127, "electron_polaron_mass_m_e": 0.95, "hole_frohlich_coupling": null, "hole_polaron_binding_meV": null, "hole_polaron_mass_m_e": null, "mean_longitudinal_polar_phonon_meV": 50}, "structure": {"cell": {"a": 3.787, "c": 6.617}, "sites": [["Ba", "2c", "1/3", "2/3", 0.25], ["O", "2a", 0, 0, 0]], "relaxed_in": "r²SCAN", "starting_structure": "a calculated one from the Materials Project"}, "ground_state": {"method": "r²SCAN", "program": "dft", "energy_above_hull_meV_per_atom": 15, "magnetic_order": "none"}, "notes_on_the_results": {"notes": ["ε∞ is 4.18 and ε₀ is 23.4, and 1/ε∞ − 1/ε₀, as a mean over directions, is 0.193. The longitudinal polar modes that screen most lie at about 51 meV.", "Electrons, at M: the conductivity mass is 0.57, and α uses ⟨√m⟩² = 0.59. Summed over the polar modes, α is 2.44, and with a mean phonon of 50 meV the length √(ħ/2mω) is 11.3 Å. The polaron is bound by 127 meV, and its mass is 0.95.", "Holes, at Γ: the conductivity mass is 0.92, and α uses ⟨√m⟩² = 1.0. Summed over the polar modes, α is 3.23, and with a mean phonon of 50 meV the length √(ħ/2mω) is 8.5 Å. The polaron is bound by 170 meV, and its mass is 2.2. With the band's anisotropy, the coupling is taken to add to the polaron's mass as α = 3.82 would in a round band. By direction and band, the masses run from about 0.47 to 1.7 or more, so one mass stands for them only roughly. None of these numbers for the holes counts as a value, since in r²SCAN another valley, or a flat stretch of the band, lies within 0.05 eV of their edge, and the model leaves that out.", "The remaining notes are on the crystal's structure and ground state.", "The crystal lies 15 meV per atom above another structure of this formula, a measured one (COD 9008599) in space group Fm-3m."]}, "run_times": {"this_property": ["r²SCAN DFPT Γ-point phonons, permittivity and Born charges with their ground state (4 atoms, 196 k-points, 256-point k-mesh for the field's response in a reduced basis): 37 s on 4 vCPUs (AMD EPYC).", "r²SCAN single point with band energies, 5 runs (4 atoms, 144 k-points): from 1 s (bands at 12 k-points) to 3 s (bands at 42 k-points) on 4 vCPUs (AMD EPYC), summing to 10 s.", "Together these used 3.1 vCPU-minutes."]}}